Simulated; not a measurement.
{"step": "W(CH3)3* → W(CH3)2* + CH3*", "face": "tetragonal WSi₂(112)", "about": "Part of a network of reactions for the thermal atomic layer deposition of WSi2 on itself. The slab was cut from the crystal at rev-vdW-DF2's lattice (a = 3.226, c = 7.858 Å), and is 8.4 Å thick, with its lowest 57% of atoms held and Si outermost. In rev-vdW-DF2 it had the lowest surface energy of 19 endings of 9 low-index faces that aren't polar, each in its smallest cell, at chemical potentials midway between those of the film's equilibria with its two neighbouring solids. In rev-vdW-DF2's tests of this slab with Cl, CO and an adatom, a finer k-mesh than the energies' moved an energy of adsorption by up to 0.005 eV (0.3%), a wider cell (where the site was the same) by 0.04 eV (2.4%), and more held layers by 0.09 eV (5.5%), where the percentages are of those energies' mean size. Its outer atoms shift off their symmetric places, in patterns that lie within 0.02 eV a cell of one another. The film is taken to be this form of the crystal, though it may grow in another, or be amorphous.", "method": "Plane-wave PAW DFT in our DFT code. rev-vdW-DF2 made the structures and vibrations, from starts that learned potentials proposed, and r²SCAN+rVV10, optB88-vdW and RPBE are single points on those structures. optB88-vdW is close kin to rev-vdW-DF2, so their agreement shows little, and RPBE has no dispersion, so it binds large fragments too weakly. A star marks what is adsorbed. Each fragment is alone in its cell on a clean face, where a film that grows is crowded and rough. Energies are electronic, with no zero-point energy unless they say so. The slab is W24Si60, with its lowest 48 atoms held, in a cell of 1.24 nm² by 25 Å, with a dipole correction. Its k-mesh is 2×2 shifted for structures and 3×3 for energies, which are extrapolated from a Gaussian smearing of 0.2 eV. Each energy had a search for lower electronic states. rev-vdW-DF2's also tested for a magnet, and the other methods have spin only where it found one. Wavenumbers are with the slab held still, so by the reduced mass the stretch of a bond to one of its atoms is too low, by up to about half where that atom is much the lighter. Reactants and products are each at their lowest found, and apart, from runs that aren't among those timed here. Atoms count as bonded within 1.22 times the sum of their covalent radii plus 0.1 Å, and hollows of different stacking aren't told apart.", "search": "The learned potential PET-MAD began 18 scans and 40 guesses with the bonds half made, and refined the lowest, which it also tried at 24 other places. Another learned potential climbed from 32 copies of the lowest tops. DFT tried 4 of the lowest paths, and a lower one may exist. Moves between sites and conformers are taken to be faster than the step. One calculator jumped between all these structures, which is the likely cause of any warning on its trajectory's energy.", "known_errors": ["Against 15 barriers of small molecules on Ru, Rh, Ir and NiAl, derived from measurements (three are those of functionals that match molecular beams, one of them RPBE), the mean absolute error was 0.41 eV (46% of the mean size) in rev-vdW-DF2, 0.50 (55%) in r²SCAN+rVV10, 0.35 (39%) in optB88-vdW and 0.16 (18%) in RPBE. On average rev-vdW-DF2 put the 7 from the gas 0.56 eV (77%) too low, the 5 splittings on the surface 0.29 eV (31%) too low and the 3 recombinations 0.28 eV (22%) too high. In rev-vdW-DF2, 29 differences between them of over 0.2 eV (0.87 on average) were 58% off, and 86% had the right sign. So rev-vdW-DF2 missed our pass mark (0.2 eV and 25%, with differences under 50% off and 85% right in sign). RPBE met it. Trends between faces are barely tested. No measured case had a halogen, a precursor or a large ligand, or was on Mo or a silicide.", "In all 26 whole reactions that were checked against tabulated enthalpies (of metal halides, carbonyls and RuO₄), all four methods put the way from the gaseous precursor to the film too far uphill, by a mean 1.6 to 1.9 eV a molecule (47% to 57% of the mean size). Their spread doesn't show this error, and how it's shared among the steps is unknown.", "A random 162 steps were searched again on PET-MAD alone, about three times as hard and from another seed. In rev-vdW-DF2 its top was over 0.1 eV lower (about 14% of a typical barrier) in 24, and that much higher in 11. Only 10 of the lower ones were converged saddles that lead to the products, and those were at most 0.5 eV lower.", "As a test of the program alone, VASP made r²SCAN+rVV10 single points on the same structures for 1099 steps of smaller fragments without spin. Its barriers differed from our DFT code's by a mean 0.004 eV (0.6% of their mean size), and by at most 0.03."], "outcome": "The top is a saddle that was converged on DFT's forces, with a negative curvature along its mode. DFT relaxations from its two sides gave the structures before and after it. Those could stop at 0.05 eV/Å, so either may be a shelf and no true minimum.", "top_above_the_reactants_eV": {"rev-vdW-DF2": 0.21, "r²SCAN+rVV10": 0.26, "optB88-vdW": 0.31, "RPBE": 0.27, "range": "0.10 eV, 38% of their mean size (0.10 eV without RPBE)"}, "reaction_energy_eV": {"rev-vdW-DF2": -1.95, "r²SCAN+rVV10": -2.32, "optB88-vdW": -1.83, "RPBE": -2.08, "range": "0.49 eV, 24% of their mean size (0.49 eV without RPBE)", "signs": "agree"}, "rates": {"about": "By transition-state theory, at kT/h over the highest in free energy of the top and the two sides, with no tunnelling, diffusion or count of equivalent paths. Where two fragments meet, a constant is per site, and is to be multiplied by both coverages. The adsorbate's atoms vibrate harmonically on a rigid slab, with imaginary modes and those under 50 cm⁻¹ raised to that, which understates the entropy of what is loosely bound.", "°C": [200, 300, 400], "forward": {"rev-vdW-DF2_zero_point_change_to_the_top_eV": 0.01, "rev-vdW-DF2_prefactor_over_the_top_at_300_°C_per_s": "4.1e+12", "log10_rate_constant_per_s": {"rev-vdW-DF2": [10.2, 10.7, 11.0], "r²SCAN+rVV10": [9.7, 10.2, 10.6], "optB88-vdW": [9.2, 9.8, 10.2], "RPBE": [9.7, 10.2, 10.6], "range": [1.0, 0.9, 0.8], "range_without_RPBE": [1.0, 0.9, 0.8]}}, "backward": {"rev-vdW-DF2_zero_point_change_to_the_top_eV": -0.02, "rev-vdW-DF2_prefactor_over_the_top_at_300_°C_per_s": "1.2e+13", "log10_rate_constant_per_s": {"rev-vdW-DF2": [-9.9, -5.8, -3.0], "r²SCAN+rVV10": [-14.3, -9.5, -6.1], "optB88-vdW": [-9.6, -5.6, -2.8], "RPBE": [-11.8, -7.4, -4.3], "range": [4.7, 3.9, 3.3], "range_without_RPBE": [4.7, 3.9, 3.3]}}}, "in_rev-vdW-DF2": {"apart": {"W(CH3)3*": "W to 3 Si and 1 W; C to 1 Si", "W(CH3)2*": "W to 5 Si and 2 W; C to 1 Si (×2)", "CH3*": "C to 1 Si"}, "along_the_path": {"before": {"eV_against_the_top_on_the_structures_mesh": -0.03, "parting_W1–C10_Å": 2.3, "bonded": "W to 5 Si and 2 W"}, "top": {"eV_against_the_top_on_the_structures_mesh": 0.0, "parting_W1–C10_Å": 2.39, "bonded": "W to 5 Si and 2 W; C to 1 Si"}, "after": {"eV_against_the_top_on_the_structures_mesh": -1.33, "parting_W1–C10_Å": 3.55, "bonded": "W to 5 Si and 2 W; C to 1 Si (×2)"}}, "at_the_top": {"bonds_to_the_slab_Å": {"W1–Si(s)": [2.55, 2.56, 2.56, 2.61, 2.62], "W1–W(s)": [3.27, 3.31], "C10–Si(s)": [2.38]}, "own_bonds_Å": {"W1–C2": 2.24, "W1–C6": 2.26, "W1–C10": 2.39}, "bader_charge_e": -0.18, "bader_charges_e": {"W1": 0.95, "C2": -0.33, "C6": -0.3, "C10": -0.4}, "work_function_eV": {"clean": 4.63, "with_it": 4.83}, "d_band_centre_of_the_bonded_atoms_when_clean_eV": -0.31, "largest_move_of_a_slab_atom_Å": 0.3, "wavenumbers_cm-1": "39 66 94 108 139 150 156 181 198 214 237 292 342 424 446 597 616 651 703 723 755 1149 1163 1188 1362 1369 1386 1387 1405 1419 2818 2892 2900 2968 2975 2975 3004 3014 3055", "structure_Å": "W1 0.00 0.00 0.82; C2 1.51 -0.32 2.44; H3 2.41 -0.88 2.16; H4 1.07 -0.80 3.33; H5 1.83 0.69 2.75; C6 -0.70 1.33 2.51; H7 -1.74 1.70 2.52; H8 -0.05 2.22 2.44; H9 -0.51 0.84 3.47; C10 -1.48 -1.46 2.01; H11 -0.76 -1.86 2.73; H12 -2.23 -0.82 2.50; H13 -2.03 -2.36 1.65; Si(s) 0.06 0.01 -1.78; W(s) 2.51 -0.73 -1.21; W(s) -0.70 2.46 -1.21; Si(s) -1.57 -1.62 -0.37; Si(s) 1.67 1.63 -0.36; Si(s) 0.85 -2.27 0.01; Si(s) -2.26 0.83 -0.03"}}, "notes": ["Past the top further bonds part, to give W(CH3)* + 2 CH3*, so the path doesn't end at the equation's products, and any backward rate follows only from detailed balance."], "doubts": ["Some of these results are doubtful; see the notes after them."], "notes_on_the_results": {"doubts": ["On a rigid slab the saddle has no imaginary mode, so its lowest one is left out of the rates."]}, "run_times": ["a search for a fragment's poses with the learned potential PET-MAD (97 atoms): 910 s on 16 vCPUs (AMD EPYC).", "a search for a step's saddles with the learned potential PET-MAD (97 atoms): 2,267 s on 16 vCPUs (AMD EPYC).", "rev-vdW-DF2 search for a saddle and its ends in our DFT code, with the learned potential PET-MAD choosing the steps, 2 runs (97 atoms): 729 to 2,231 s each on 16 vCPUs (AMD EPYC).", "rev-vdW-DF2 relaxation of a slab in our DFT code (84 atoms): 26 s on 16 vCPUs (AMD EPYC).", "rev-vdW-DF2 single point on a slab in our DFT code, with a search for lower electronic states, 3 runs (84 to 97 atoms): 16 to 360 s each on 16 vCPUs (AMD EPYC).", "r²SCAN+rVV10 single point on a slab in our DFT code, with a search for lower electronic states, 2 runs (84 to 97 atoms): 82 to 165 s each on 16 vCPUs (AMD EPYC).", "optB88-vdW single point on a slab in our DFT code, with a search for lower electronic states, 2 runs (84 to 97 atoms): 29 to 68 s each on 16 vCPUs (AMD EPYC).", "RPBE single point on a slab in our DFT code, with a search for lower electronic states, 2 runs (84 to 97 atoms): 19 to 45 s each on 16 vCPUs (AMD EPYC).", "searches for saddles and their ends with a learned potential, and not DFT (97 atoms): 30 s on one shared H100.", "rev-vdW-DF2 force constants of an adsorbate by finite differences in our DFT code, 3 runs (97 atoms): 440 to 629 s each on 16 vCPUs (AMD EPYC)."]}